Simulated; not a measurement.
{"formula": "PtSnGe", "space_group": "F-43m", "property": "optical response and colour of a metal", "method": {"name": "r²SCAN", "program": "dft", "known_error": "In our tests on 21 metals, its reflectance near 633 nm missed the measured one by 4 percentage points in the median, but by 19 to 28 in copper, TiN and AuAl₂, and in an earlier test by 38 in VN."}, "notes": ["The spectrum is that of independent particles, without local fields or spin–orbit coupling. The free electrons' damping isn't calculated, but taken as 0.1 eV. The transitions between bands are smeared by 0.1 eV, and their lifetimes, which would smooth peaks and dips, are left out.", "A reflectance is a flat surface's at normal incidence, and the colour is that of its mirror reflection in daylight. They and ε are means over polarisations. The film is free-standing and has that mean ε, and the sunlight is AM1.5G. The sphere is far smaller than the wavelength, and a value for a range is a mean over photon energy. The dip is the lowest clear local minimum from 390 to 750 nm, and its place is only rough.", "The lowest plasmon is taken as the first energy at which ε₁ rises through zero with an ε₂ under 2, or under 5 if that zero is sharp. The strongest peak of energy loss can lie far higher. Over 8 eV ε₁ often grazes zero, so the plasmon can be many eV wide, and another zero could have counted. Its energy hasn't been tested against measurement."], "structure": {"cell": {"a": 6.267}, "sites": [["Pt", "4a", 0, 0, 0], ["Sn", "4c", 0.25, 0.25, 0.25], ["Ge", "4d", 0.75, 0.75, 0.75]], "relaxed_in": "r²SCAN", "starting_structure": "a calculated one from the Alexandria database"}, "values": {"unscreened_plasma_energy_of_free_electrons_eV": 5.92, "lowest_plasmon_eV": 16.32, "interband_onset_eV": null, "reflectance_percent": {"450 nm": 59, "550 nm": 53, "633 nm": 52, "650 nm": 52}, "permittivity_at_633_nm": {"ε1": 1.3, "ε2": 19}, "dip_in_reflectance": {"wavelength_nm": 620, "reflectance_percent": 52}, "interband_ε2": {"0.5 eV": 40, "0.75 eV": 28, "1 eV": 26, "1.25 eV": 26, "1.5 eV": 21, "2 eV": 19, "3 eV": 13, "5 eV": 7.5}, "colour_CIELAB": {"L*": 78, "a*": 0, "b*": -5, "C*": 5}, "sunlight_absorbed_by_an_opaque_piece_percent": 39, "daylight_through_a_10_nm_film_percent": 21, "absorption_of_a_small_sphere_in_water_um2_per_um3": {"400 to 700 nm": 14, "700 to 1350 nm": 5.9}, "mean_interband_ε2_from_800_to_2500_nm": 27}, "ground_state": {"method": "r²SCAN", "program": "dft", "energy_above_hull_meV_per_atom": 81, "magnetic_order": "none"}, "notes_on_the_results": {"notes": ["The mean ε₁ first rises through zero at 1.83 eV, but with an ε₂ of 19 that is too damped to count as a plasmon. The lowest zero that is sharp, or has little loss, is the plasmon at 16.32 eV.", "Up to 8 eV, the mean ε₂ of the transitions between bands has local peaks of 42 at 0.4 eV, 22 at 2.4 eV and 12 at 5.8 eV. It is already over 1 at 0.3 eV, the lowest energy that is looked at, so no onset is given. A clear window, in which it stays under 1 just above the plasmon, is looked for only where the plasmon lies under 5 eV.", "Between 0.5 and 5 eV, a small sphere of it in water absorbs with its most prominent peak at 4.92 eV, where its cross-section for each volume is 61 μm² per μm³ and ε is −0.63 + 7.6i. The sphere's plasmon needs ε₁ near −3.5 and a small ε₂."]}, "run_times": {"this_property": ["r²SCAN single point with independent-particle optics (3 atoms, 1,024 k-points, 48 bands, k·p interpolation between the k-points): 20 s on 4 vCPUs (AMD EPYC)."]}}